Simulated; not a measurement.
{"formula": "InNbO4", "space_group": "C2/m", "property": "large polarons", "method": {"name": "r²SCAN, by Fröhlich's model and Feynman's solution of it, from the band masses, the Born charges and the vibrations at Γ", "program": "dft", "known_error": "In our tests on six simple semiconductors and halides, the electrons' coupling lay within 20% of the value that follows from measurements in five (listed by Devreese, arXiv:cond-mat/0004497) and was half of it in CuCl (whose measured phonon we took from memory), and holes, edges of d or f bands and compounds of Pb, Bi or Po weren't tested."}, "notes": ["Spin–orbit coupling is left out. Where an edge is made of the levels of In, other than s levels, it can change that carrier's mass severalfold, and the other values change with the mass.", "Masses are in electron masses, at the polar phonons' energy from each band edge, and α is the Fröhlich coupling. The model leaves out short-range forces, which can trap a carrier whatever its α.", "Here k is in the reciprocal vectors of the cell that is given.", "The remaining notes are on the crystal's structure and ground state.", "In a wide-gap oxide of Ti, V, Nb, Ta, Mo or W, the gap in r²SCAN is typically 0 to 15% below the measured edge of absorption, by our tests."], "caution": "The crystal's structure or ground state is in some doubt; see the notes after the results.", "structure": {"cell": {"a": 13.252, "b": 3.89, "c": 6.967, "beta": 107.35}, "sites": [["In", "4i", 0.1942, 0, 0.2986], ["Nb", "4i", 0.0985, 0, 0.7177], ["O", "4i", 0.0502, 0, 0.3695], ["O", "4i", 0.1312, 0, 0.9877], ["O", "4i", 0.2468, 0, 0.6472], ["O", "4i", 0.3731, 0, 0.3051]], "relaxed_in": "r²SCAN", "starting_structure": "a calculated one from the Open Quantum Materials Database"}, "values": {"electron_frohlich_coupling": 5.5, "electron_polaron_binding_meV": null, "electron_polaron_mass_m_e": null, "hole_frohlich_coupling": 5.08, "hole_polaron_binding_meV": 391, "hole_polaron_mass_m_e": null, "mean_longitudinal_polar_phonon_meV": 72}, "ground_state": {"method": "r²SCAN", "program": "dft", "energy_above_hull_meV_per_atom": 45, "magnetic_order": "none"}, "notes_on_the_results": {"notes": ["ε∞ is 4.16 and ε₀ is 19.3, and 1/ε∞ − 1/ε₀, as a mean over directions, is 0.184. The longitudinal polar modes that screen most lie between 35 and 118 meV. One mean stands for them only roughly.", "Electrons, at the zone-boundary point k = (1, 0, 0): the conductivity mass is 2.9, and α uses ⟨√m⟩² = 4.5. Summed over the polar modes, α is 5.50, and with a mean phonon of 71 meV the length √(ħ/2mω) is 3.4 Å. The polaron is bound by 428 meV, and its mass is 39. With the band's anisotropy, the coupling adds to the polaron's mass, to first order, as α = 8.90 would in a round band. By direction and band, the masses run from about 1.1 to 47 or more, so one mass stands for them only roughly. The polaron's binding and mass count as no value, since so strongly coupled a carrier may well trap itself and hop, which a large polaron's model doesn't describe. Many carriers would lie further from the edge than the band was followed, so the conductivity mass and the polaron's mass are rough. Another valley at a point near k = (0, 0.26, 0), 0.08 eV further from the gap, is left out.", "Holes, at a point near k = (0, 0.51, 0): the conductivity mass is 3.1, and α uses ⟨√m⟩² = 3.9. Summed over the polar modes, α is 5.08, and with a mean phonon of 71 meV the length √(ħ/2mω) is 3.7 Å. The polaron is bound by 391 meV, and its mass is 21. With the band's anisotropy, the coupling adds to the polaron's mass, to first order, as α = 7.07 would in a round band. By direction and band, the masses run from about 1.3 to 17 or more, so one mass stands for them only roughly. The polaron's mass counts as no value, since at so strong a coupling it rises steeply with any error in α, and the carrier may trap itself.", "Each band within 0.12 eV of an edge is calculated out to 0.4 Å⁻¹ from it, and interpolated smoothly between the calculated directions. The conductivity mass is from the carriers' mean squared speed in those bands, by Boltzmann's weights. Their kT is set to two fifths of the phonons' energy, so that a parabolic band's current would be carried at that energy.", "For the coupling and the range of masses, a band is taken as a parabola in each direction, which understates α and the polaron's mass where it flattens further out. Where it doesn't reach the phonons' energy, the parabola is fitted where it comes nearest to that, and is rough. In the coupling, a split-off band counts by its Boltzmann factor at 300 K, or is left out if it's over 0.04 eV away and flat in some direction. A polaron's mass is the conductivity mass times the factor that Feynman's whole solution gives for the ellipsoid that best fits its band.", "The remaining notes are on the crystal's structure and ground state.", "The crystal lies 45 meV per atom above another structure of this formula, a measured one (COD 1524100) in space group P2/c."]}, "run_times": {"this_property": ["r²SCAN DFPT Γ-point phonons, permittivity and Born charges with their ground state (12 atoms, 72 k-points, further k-points of its own for the field's response): 22 s on 16 vCPUs (AMD EPYC).", "r²SCAN single point with band energies, 2 runs (12 atoms, 72 k-points): 7 s (bands at 105 k-points) and 10 s (bands at 196 k-points) on 16 vCPUs (AMD EPYC).", "r²SCAN single point with band energies, 3 runs (12 atoms, 72 k-points, bands at 30 k-points): 10 s each on 4 vCPUs (AMD EPYC), summing to 30 s.", "Together these used 12 vCPU-minutes."]}}